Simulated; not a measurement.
{"formula": "CePtSn", "space_group": "P-62m", "property": "plasma frequency and Fermi velocity", "method": {"name": "r²SCAN", "program": "The DFT code and BoltzTraP2 26.3.1", "known_error": "In our tests on 28 metals, its plasma frequencies missed the measured ones by 13% in the median and were mostly too high, most of all in the magnets Fe and FeSn, at 1.7 and 2.6 times the measured."}, "notes": ["BoltzTraP2 interpolated the bands from 108 irreducible k-points. The sums over the Fermi surface are at 300 K, without spin–orbit coupling. The plasma frequency is Drude's, unscreened. All electrons are taken to have one mean free path λ, which isn't calculated. Correlations that make electrons heavier are left out.", "These are the figures of the magnetic order that is given, and can change much with that order.", "Where Ce's 4f states lie at the Fermi level, their correlation can make the real velocity and plasma frequency far lower.", "The remaining notes are on the crystal's structure and ground state.", "r²SCAN leaves the 4f electron of trivalent Ce at the Fermi level, which can make an insulator a metal. A partly filled 4f shell has several states in r²SCAN, and a calculation can end in one that is up to 0.1 eV per atom above the lowest.", "r²SCAN can give a metal moments that are too large, or that the real one lacks, and can choose the wrong order."], "caution": "The crystal's structure or ground state is in some doubt; see the notes after the results.", "values": {"plasma_frequency_eV": 2.03, "rms_fermi_velocity_1e5_m_per_s": 3.64, "resistivity_times_mean_free_path_1e-16_ohm_m2": 46.4, "lowest_plasma_frequency_eV": 1.55, "highest_plasma_frequency_eV": 2.75, "resistivity_times_mean_free_path_along_best_axis_1e-16_ohm_m2": 25.0, "resistivity_times_mean_free_path_along_worst_axis_1e-16_ohm_m2": 81.4, "spin_polarisation_of_current_percent": -10}, "structure": {"cell": {"a": 7.61, "c": 4.169}, "sites": [["Ce", "3f", 0.4138, 0, 0], ["Pt", "1a", 0, 0, 0], ["Pt", "2d", "1/3", "2/3", 0.5], ["Sn", "3g", 0.7496, 0, 0.5]], "relaxed_in": "r²SCAN", "starting_structure": "a calculated one from the Materials Project"}, "ground_state": {"method": "r²SCAN", "program": "dft", "energy_above_hull_meV_per_atom": 0, "magnetic_order": "ferromagnetic", "kind_of_order_is_decided_in_this_method": false}, "notes_on_the_results": {"notes": ["The plasma frequency is 1.55 eV in the ab plane and 2.75 along c, with a root mean square of 2.03.", "The resistivity times λ is 81.4 × 10⁻¹⁶ Ω m² in the ab plane and 25.0 along c, with a harmonic mean of 46.4.", "The mean plasma frequency is 1.36 eV for the majority spin and 1.51 eV for the minority spin, which add in squares. In these sums the two spins have 0.18 and 0.10 states per eV and atom, with root-mean-square velocities of 3.06 and 4.45 × 10⁵ m/s. With one relaxation time, the current's spin polarisation is 10%, in favour of the minority spin.", "The remaining notes are on the crystal's structure and ground state.", "The magnetic order is undecided, since the lowest states are too close to rank with confidence.", "Spin–orbit coupling takes the ground state's density of states at the Fermi level from 0.32 to 0.39 per eV per atom."]}, "run_times": {"this_property": ["r²SCAN single point with band energies, 3 runs (9 atoms, 588 k-points, spin-polarised): from 1.8 min (bands at 42 k-points) to 3.5 min (bands at 320 k-points) on 16 vCPUs (AMD EPYC), summing to 7.4 min.", "BoltzTraP2, band interpolation and Boltzmann transport, 2 runs (9 atoms, 15 bands): 7 s (108 irreducible k-points) and 8 s (42 irreducible k-points) on 4 vCPUs (AMD EPYC).", "Together these used 2.0 vCPU-hours."]}}